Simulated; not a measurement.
{"formula": "Sn(SO3)2", "space_group": "P2_1/c", "property": "point defect", "of": {"defect": "Er on Sn's site"}, "method": {"name": "HSE06 supercell at one k-point, with the atoms held where r²SCAN left them after a search in PBEsol, and corrected for its size, with the 4f electrons of Er held in the core, as many as Er³⁺ has", "program": "VASP 6.6.1, with our DFT code for the band gap and the permittivities, and pydefect 0.10.1 for the correction", "known_error": "This sort of defect wasn't checked systematically, but donors' levels deeper than 0.1 eV were 0.3 eV from measured ones on average, and anion vacancies' 0.5 eV; any level at which the 4f shell of Er gains or loses an electron is missing, and so is any charge that needs one; it binds localised holes less deeply than our study in r²SCAN, by up to 2 eV in the widest gaps."}, "notes": ["Charges from +1 to −1 were calculated, in a supercell of 72 atoms whose images lie 10.0 Å apart. There, at one mean-value k-point, away from Γ, VASP relaxed nine defect structures with PBEsol, and then, with r²SCAN, the best at each charge that the defect held. A relaxation stops, often at its first step in the second functional, once it is predicted to gain under 4 meV more in the first or 8 meV in the second, and that gain is counted. One that runs out of steps may have up to 50 meV left. The size correction (after Kumagai and Oba) uses a static permittivity of 5.1 to 9.1 by axis.", "The 4f electrons of Er are held in the core, so any band edge, level or trapping that they would bring is left out.", "Only the nearest neighbours are listed, so longer bonds may be left out.", "The remaining notes are on the crystal's structure and ground state.", "The gap in r²SCAN is typically 20 to 30% too narrow, by our tests."], "caution": "Some of these results are doubtful; see the notes after them.", "structure": {"cell": {"a": 4.734, "b": 8.421, "c": 7.083, "beta": 114}, "sites": [["Sn", "2a", 0, 0, 0], ["S", "4e", 0.3432, 0.1589, 0.7092], ["O", "4e", 0.0859, 0.0769, 0.7522], ["O", "4e", 0.2746, 0.1619, 0.2107], ["O", "4e", 0.3693, 0.6511, 0.581]], "relaxed_in": "r²SCAN", "starting_structure": "a guess, made by putting other elements into another crystal's structure, and relaxing or resizing it with learned potentials"}, "values": {"host_band_gap_eV": 4.38, "stable_charges": [0, -1], "further_charges_may_be_stable": true, "transition_levels": [{"charges": "0/-1", "above_valence_band_eV": 1.11, "below_conduction_band_eV": 3.26}]}, "ground_state": {"method": "r²SCAN", "program": "our DFT code", "energy_above_hull_meV_per_atom": 53, "magnetic_order": "none"}, "notes_on_the_results": {"notes": ["VASP then ran HSE06 on two of the defect's structures and on the perfect cell, with the atoms held. Those are the states that were stable in r²SCAN or might become so, and the hybrid hasn't tested any other charge. The valence-band top is the perfect cell's highest level, moved by r²SCAN's step from its k-point to the true top, and the gap of 4.4 eV is HSE06's by our DFT code. These values leave out spin–orbit coupling, which hardly changes the ground state's gap.", "As the Fermi level rises through the gap, the defect's charge goes from 0 to −1. (0/−1) lies 1.11 eV above the valence-band top and 3.26 eV below the conduction-band bottom. No positive state was found to be stable in the gap (but no starting structure put a second hole into the first one's distortion).", "Counting from the valence-band top, the study from r²SCAN's energies, in the same gap, has (0/−1) at 1.97 eV. That study's energy at a charge of 0 isn't plain r²SCAN's, whose self-interaction tends to spread a carrier. The trapped hole's energy is taken from its orbital, as calculated in the same structure without that carrier.", "At a charge of −1, it has 6 O at 2.15 to 2.23 Å, where Sn had 6 O at 2.05 Å. At a charge of 0, with one unpaired electron and 93% of the atoms' spin on one S and three O, it has 6 O at 2.13 to 2.38 Å, where Sn had 6 O at 2.05 Å, and one O atom has moved 0.9 Å off its site.", "With self-interaction taken out, the study in r²SCAN traps a hole 1.97 eV from the valence-band top, at a charge of 0. Methods can differ by half an eV or more on such a carrier, even on one structure.", "HSE06 often makes so wide a gap too narrow, by a few tenths of an eV or, in the widest, by over 2 eV, so levels may lie further from one edge or both than is given, and one just inside the true gap may be missed."]}, "run_times": {"this_property": ["Our DFT code, r²SCAN single point (18 atoms, 40 k-points): 17 s on 4 vCPUs (Intel Xeon).", "Our DFT code, HSE06 single point with band energies (18 atoms, 24 k-points, bands at 2 k-points): 40 s on 16 vCPUs (AMD EPYC).", "Our DFT code, r²SCAN single point with band energies (18 atoms, 72 k-points, bands at 4 k-points): 32 s on 4 vCPUs (Intel Xeon).", "Our DFT code, r²SCAN DFPT Γ-point phonons, permittivity and Born charges with their ground state (18 atoms, 40 k-points, further k-points of its own for the field's response): 29 s on 16 vCPUs (AMD EPYC).", "pydefect, finite-size charge corrections, 18 runs: 2 to 4 s each on 4 vCPUs (AMD EPYC), summing to 52 s.", "Its runs, timed or not, include those on the perfect crystal, and the semilocal search for the defect's structures."]}}